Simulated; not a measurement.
{"formula": "Ti2Pt3Cu3", "space_group": "R32", "property": "relaxed structure and formation energy", "method": {"name": "r²SCAN", "program": "our DFT code", "known_error": "On alloys and other crystals with few anions or none in our tests, it missed measured formation enthalpies by 0.05 eV per atom and volumes by 1.5% on average. Its competing phases and elements may have used any of our builds. Put on one zero, their energies agreed within 0.13 meV per atom in nine of ten, but about one magnetic run in fifty ended in another state."}, "notes": ["The values with spin–orbit coupling rest on a further run, with no atom moved. All the others leave it out. In our tests on six compounds, our DFT code and VASP differed by 0.01 eV per atom on average in the coupling's effect on the formation energy.", "The hull is built from a list of measured and predicted phases of these elements, in the same method. Most of those were relaxed by a learned potential and then loosely by DFT, which in a few left the potential's cell as it was.", "In our tests the cohesive energies of 22 transition metals missed by 0.4 eV per atom on average, and a compound carries its elements' errors in proportion.", "The states at the Fermi level are averaged over about 0.1 eV.", "The formation energy is relative to ω-Ti (lower in r²SCAN than its usual form), fcc Pt and fcc Cu.", "Our list of phases has no other structure of this formula, so none was compared."], "structure": {"cell": {"a": 7.033, "c": 8.006}, "sites": [["Ti", "6c", 0, 0, 0.2383], ["Pt", "9d", 0.7113, 0, 0], ["Cu", "9e", 0.2728, 0, 0.5]], "relaxed_in": "r²SCAN", "before_relaxation": {"source": "a calculated one from the Alexandria database", "space_group": "R32", "cell": {"a": 7.093, "c": 8.08}, "sites": [["Ti", "6c", 0, 0, 0.2381], ["Pt", "9d", 0.713, 0, 0], ["Cu", "9e", 0.2698, 0, 0.5]]}}, "values": {"formation_energy_eV_per_atom": -0.6, "energy_above_hull_meV_per_atom": 67, "cohesive_energy_eV_per_atom": 5.36, "band_gap_eV": 0.0, "states_at_fermi_level_per_eV_per_atom": 0.37, "unenhanced_sommerfeld_coefficient_mJ_per_K2_per_mol_of_atoms": 0.88, "density_g_per_cm3": 12.66, "volume_Å3_per_atom": 14.29, "magnetic_order": "none", "formation_energy_with_spin_orbit_eV_per_atom": -0.588, "band_gap_with_spin_orbit_eV": 0.0, "states_at_fermi_level_with_spin_orbit_per_eV_per_atom": 0.39, "dimensions_of_bonding": 3, "is_polar": false, "nearest_neighbours_Å": {"Pt–Cu": 2.47, "Ti–Pt": 2.63}, "neighbours": {"Ti": "6 Pt (3 at 2.63 and 3 at 2.79 Å) and 6 Cu (3 at 2.65 and 3 at 2.84 Å) [distorted icosahedron]", "Pt": "6 Cu (2 at 2.47, 2 at 2.81 and 2 at 2.95 Å), 4 Ti (2 at 2.63 and 2 at 2.79 Å) and 2 Pt at 2.72 Å", "Cu": "6 Pt (2 at 2.47, 2 at 2.81 and 2 at 2.95 Å), 4 Ti (2 at 2.65 and 2 at 2.84 Å) and 2 Cu at 2.77 Å"}, "shortest_distances_of_other_pairs_Å": {"Ti–Ti": 3.82}, "lowest_mixture_of_other_formulas": [{"formula": "TiPt2Cu", "space_group": "I4/mmm", "share_of_atoms": 0.5, "formation_energy_eV_per_atom": -0.822, "structure_is_from": "Alexandria"}, {"formula": "TiPtCu", "space_group": "I4mm", "share_of_atoms": 0.375, "formation_energy_eV_per_atom": -0.682, "structure_is_by_analogy": true}, {"formula": "Cu", "share_of_atoms": 0.125}], "energy_above_that_mixture_meV_per_atom": 67}, "notes_on_the_results": {"notes": ["DFT reaches this structure both by itself and after a learned potential has taken the relaxation's first steps. No distortion of lower symmetry was looked for, except any that an order of spins or orbitals brings, so the crystal may be unstable against one.", "No lower state came from starting with parallel or opposed spins."]}, "run_times": {"relaxation_and_ground_state": ["The learned potential PET-MAD, first guess at the structure, which DFT may not use (8 atoms): 15 s on 4 vCPUs (AMD EPYC).", "Our DFT code, r²SCAN single point, 12 runs: from 10 s (8 atoms, 7×7×7 k-mesh, light settings) to 50 s (16 atoms, 175 k-points, spin-polarised, light settings) on 4 vCPUs (AMD EPYC), summing to 4.2 min.", "Our DFT code, r²SCAN single point, 2 runs (16 atoms, 216 k-points, spin-polarised, light settings): 24 to 42 s each on 16 vCPUs (AMD EPYC).", "Our DFT code, r²SCAN relaxation (8 atoms, 500 k-points, 6 steps): 14 s on 16 vCPUs (AMD EPYC).", "Our DFT code, r²SCAN relaxation (8 atoms, 128 k-points, 5 steps): 17 s on 4 vCPUs (AMD EPYC).", "Our DFT code, r²SCAN single point with band energies (8 atoms, 500 k-points, bands at 213 k-points): 15 s on 16 vCPUs (AMD EPYC).", "Our DFT code, r²SCAN single point with density of states (8 atoms, 160 k-points, 1,280-point k-mesh for the density of states): 20 s on 4 vCPUs (AMD EPYC).", "Our DFT code, r²SCAN+SOC single point with density of states (8 atoms, 160 k-points, 1,280-point k-mesh for the density of states): 25 s on 16 vCPUs (AMD EPYC).", "Together these used 52 vCPU-minutes."]}}